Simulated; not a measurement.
{"formula": "SrCdAsF", "space_group": "P4/nmm", "property": "Bader charges", "method": {"name": "r²SCAN, with Bader's analysis of the density", "program": "our DFT code", "known_error": "In our tests on over 100 crystals, our DFT code's and VASP's mean charges of an element differed by 0.01 e in the median, and by about 0.3 e at most, in perchlorates, where our DFT code's match a calculation with all the electrons."}, "notes": ["A Bader charge is not an oxidation state: in a salt it's usually smaller, and in an alloy it also counts how the atoms share the space.", "Our own script averages the atoms' charges, and gives any maximum of the density on a bond between two like atoms of a non-metal or metalloid to those atoms.", "The remaining notes are on the crystal's structure and ground state.", "The gap in r²SCAN is typically 20 to 30% too narrow, by our tests."], "structure": {"origin_choice": 2, "cell": {"a": 4.29, "c": 9.2}, "sites": [["Sr", "2c", 0.25, 0.25, 0.358], ["Cd", "2a", 0.75, 0.25, 0], ["As", "2c", 0.25, 0.25, 0.8098], ["F", "2b", 0.75, 0.25, 0.5]], "relaxed_in": "r²SCAN", "starting_structure": "a calculated one, made by putting other elements into a structure from the Materials Project or the Crystallography Open Database and relaxing it with the learned potential PET-OMat"}, "values": {"mean_charges_e": {"Sr": 1.62, "Cd": 0.42, "As": -1.16, "F": -0.88}, "mean_basin_volumes_Å3": {"Sr": 18.2, "Cd": 20.0, "As": 31.9, "F": 14.6}}, "ground_state": {"method": "r²SCAN", "program": "our DFT code", "energy_above_hull_meV_per_atom": 25, "magnetic_order": "none"}, "run_times": {"this_property": ["Our DFT code, r²SCAN single point with Bader charges (8 atoms, 216 k-points): 15 s on 4 vCPUs (Intel Xeon)."]}}